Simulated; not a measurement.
{"formula": "MnGa2Se2S2", "space_group": "P1", "property": "lattice thermal conductivity", "of": {"temperature_K": 600}, "method": {"name": "the phonons' Boltzmann equation with three-phonon, four-phonon and isotope scattering but none by spins, and wave-like tunnelling between branches, on forces from r²SCAN", "program": "The DFT code, phono3py 4.13 and FourPhonon 1.3, with our own scripts for the force constants", "known_error": "In our test of r²SCAN near 300 K on 44 crystals that are bonded in three dimensions, it lay typically 13% above single crystals' measured values and 50% above polycrystals', and one in ten was off by a factor of 2. None of those was a metal or a magnet, or held hydrogen."}, "notes": ["Se and S are ordered here on sites with like surroundings, over which a real sample may mix them at random. The conductivity is the ordered model's. Scattering by disorder is left out, so the disordered alloy's may be several times lower, above all where it mixes unlike masses.", "The conductivity is a mean over directions, for the perfect lattice as it is at 0 K, whether or not that survives to this temperature.", "The force constants were fitted to the forces in 142 randomly displaced supercells, with Born charges found by perturbation theory with PBEsol+U, on the crystal as relaxed in that, with a U of 3.9 eV on Mn.", "The forces are those of the antiferromagnetic state that was calculated, at 0 K. Heat that the spins carry is left out, and so is their scattering of phonons. That scattering would lower the lattice's part, above all where the spins are disordered. In our test at 300 K, MnF₂, MnO and MnTe, and NiO and Fe₂O₃ with a U, came out at 0.7 to 1.4 times their measured conductivities, but Cr₂O₃ at 3.4 times.", "The strongest bonds set the cubic forces' share, which says little of a loosely held atom.", "The carriers' medians are weighted by the heat that each mode carries, and that of the free path needn't be the product of the other two. These medians follow whichever modes still carry the heat, so more scattering can raise them.", "Branches are counted from the lowest at each wavevector.", "The phonons' mesh has 1,573 wavevectors, and a listed mode's share of the heat is that of all its equivalent wavevectors together. The modes nearest Γ also stand for the longer waves that the mesh misses, so their shares, and those of the lowest frequencies, depend on the mesh. The four-phonon rates are sampled at random, so the lifetime and share of a mode that is scattered mostly that way can be far off.", "Tunnelling between branches is in the conductivity, and is left out of the shares of the heat and of the medians.", "An element's sites are numbered in the order in which the structure lists them.", "The heat capacity and the diffusivity too are the vibrations' alone.", "Wavevectors q are in the reciprocal axes of the conventional cell.", "The remaining notes are on the crystal's structure and ground state.", "r²SCAN can choose the wrong magnetic order, or give one to a crystal that really has none."], "caution": "The crystal's structure or ground state is in some doubt; see the notes after the results.", "structure": {"cell": {"a": 5.564, "b": 5.599, "c": 6.543, "alpha": 114.47, "beta": 114.74, "gamma": 90.1}, "sites": [["Mn", "1a", 0, 0, 0], ["Ga", "1a", 0.259, 0.7622, 0.4985], ["Ga", "1a", 0.4981, 0.5199, 0.9971], ["Se", "1a", 0.1149, 0.1455, 0.726], ["Se", "1a", 0.8683, 0.4003, 0.2699], ["S", "1a", 0.387, 0.8766, 0.2546], ["S", "1a", 0.6096, 0.6309, 0.7425]], "relaxed_in": "r²SCAN", "starting_structure": "a calculated one from the Open Quantum Materials Database"}, "values": {"conductivity_W_per_m_K": 3.9, "conductivity_by_axis_W_per_m_K": {"a": 3.3, "b": 3.3, "c": 4.5}, "principal_conductivities_W_per_m_K": [3.2, 3.4, 5.0], "isotopically_pure_conductivity_W_per_m_K": 3.9, "conductivity_in_100_nm_grains_W_per_m_K": 2.4, "conductivity_by_axis_within_one_100_nm_grain_W_per_m_K": {"a": 1.9, "b": 2.0, "c": 2.8}, "frequency_below_which_heat_is_carried_in_100_nm_grains_cm-1": {"50%": 47, "90%": 82}, "percent_of_heat_by_the_lowest_three_branches_in_100_nm_grains": 88, "lattice_thermal_diffusivity_mm2_per_s": 2.3, "isochoric_heat_capacity_MJ_per_m3_K": 1.72, "heat_carriers": {"median_free_path_nm": 55, "median_speed_km_per_s": 2.4, "median_lifetime_ps": 21, "percent_of_heat_capacity_that_carries_half_the_heat": 0.88}, "frequency_below_which_heat_is_carried_cm-1": {"50%": 40, "90%": 71}, "percent_of_heat_by_frequency_cm-1": {"0 to 10": 1, "10 to 20": 13, "20 to 30": 21, "30 to 40": 15, "40 to 50": 19, "50 to 60": 14, "60 to 70": 7, "70 to 80": 4, "80 to 90": 2, "over 90": 5}, "percent_of_heat_by_branch": {"1": 35, "2": 30, "3": 27, "4": 2, "5": 1, "6": 1, "7 to 21": 3}, "modes_that_carry_the_most_heat": [{"branch": 3, "at": "q = (0, 1/11, 0)", "equivalent_wavevectors": 2, "frequency_cm-1": 24, "speed_km_per_s": 3.9, "lifetime_ps": 67, "percent_of_heat": 1.7}, {"branch": 3, "at": "q = (0, 0, 1/11)", "equivalent_wavevectors": 2, "frequency_cm-1": 22, "speed_km_per_s": 4.0, "lifetime_ps": 73, "percent_of_heat": 1.7}, {"branch": 3, "at": "q = (1/13, 0, 0)", "equivalent_wavevectors": 2, "frequency_cm-1": 21, "speed_km_per_s": 4.2, "lifetime_ps": 66, "percent_of_heat": 1.6}, {"branch": 1, "at": "q = (1/13, 0, 0)", "equivalent_wavevectors": 2, "frequency_cm-1": 10, "speed_km_per_s": 2.7, "lifetime_ps": 140, "percent_of_heat": 1.5}, {"branch": 3, "at": "q = (1/13, 0, −1/11)", "equivalent_wavevectors": 2, "frequency_cm-1": 24, "speed_km_per_s": 4.2, "lifetime_ps": 55, "percent_of_heat": 1.4}, {"branch": 1, "at": "q = (0, 1/11, −1/11)", "equivalent_wavevectors": 2, "frequency_cm-1": 12, "speed_km_per_s": 2.5, "lifetime_ps": 140, "percent_of_heat": 1.4}, {"branch": 1, "at": "q = (0, 1/11, 0)", "equivalent_wavevectors": 2, "frequency_cm-1": 13, "speed_km_per_s": 2.9, "lifetime_ps": 87, "percent_of_heat": 1.1}, {"branch": 1, "at": "q = (1/13, 0, −1/11)", "equivalent_wavevectors": 2, "frequency_cm-1": 10, "speed_km_per_s": 2.1, "lifetime_ps": 170, "percent_of_heat": 1.1}], "heat_capacity_weighted_anharmonic_linewidth_percent_of_frequency": 2.6, "cubic_forces_at_classical_thermal_displacements_percent_of_harmonic": 27, "four_phonon_percent_of_heat_carrying_phonons_scattering": 15, "tunnelling_percent_of_conductivity": 3}, "ground_state": {"method": "r²SCAN", "program": "dft", "energy_above_hull_meV_per_atom": 5, "magnetic_order": "antiferromagnetic"}, "notes_on_the_results": {"notes": ["The direction of the lowest principal value lies 35° from a.", "The conductivity would be 19% higher without four-phonon scattering, and unchanged in the relaxation-time approximation.", "Our own correction for the longest sound waves, which phono3py's mesh samples poorly, gives 11% of the conductivity.", "The grains' walls are taken to scatter every phonon. The conductivity in grains includes 0.10 W/(m K) of tunnelling, which was calculated again with the walls' scattering added to the modes' widths. The values by axis within one grain include tunnelling.", "By the fitted force constants, the lowest optical mode at Γ is 86 cm⁻¹, with 51% of its kinetic energy on Se (36% on Se2 and 15% on Se1), 22% on Mn, 17% on Ga (11% on Ga1) and 11% on S; and the lowest mode of the waves that double the cell, at q = (0, 1/2, 1/2), is 44 cm⁻¹, with 44% of its kinetic energy on Se (23% on Se1 and 21% on Se2), 34% on Ga (21% on Ga1 and 14% on Ga2) and 13% on Mn. A mode can be low because its atoms are heavy, so these shares needn't show which atom is held most loosely.", "A separate calculation of its harmonic spectrum, by frozen waves, found no imaginary mode at its own wavevectors.", "The remaining notes are on the crystal's structure and ground state.", "Without a U, the gap in r²SCAN of a compound with moments on an open d shell can be several times too narrow."]}, "run_times": {"this_property": ["Drawing of randomly displaced supercells: 2 s on 4 vCPUs (AMD EPYC).", "r²SCAN single point, 146 runs (spin-polarised): from 15 s (42 atoms, 6 k-points) to 90 s (70 atoms, 12 k-points) on 16 vCPUs, summing to 90 min.", "PBEsol+U single point (14 atoms, 32 k-points, spin-polarised): 25 s on 4 vCPUs (AMD EPYC).", "PBEsol+U single point (14 atoms, 140 k-points, spin-polarised): 14 s on 16 vCPUs (AMD EPYC).", "PBEsol+U relaxation (14 atoms, 32 k-points, spin-polarised, 6 steps): 17 s on 16 vCPUs (AMD EPYC).", "PBEsol+U single point with band energies, 2 runs (14 atoms, 140 k-points, spin-polarised): 27 s (bands at 29 k-points) and 52 s (bands at 130 k-points) on 16 vCPUs (AMD EPYC).", "PBEsol+U DFPT permittivity and Born charges with their ground state (14 atoms, 60 k-points, further k-points of its own for the field's response, spin-polarised): 2.5 min on 16 vCPUs (AMD EPYC).", "phono3py and FourPhonon, phonon Boltzmann transport with three-phonon scattering and randomly sampled four-phonon processes, after a fit of force constants to given forces (7 atoms, 1,573 three-phonon q-points): 13 min on 16 vCPUs (AMD EPYC).", "Together these used 29 vCPU-hours."]}}